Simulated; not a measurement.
{"formula": "C28H20Fe2N4O20Sr", "space_group": "P-1", "property": "electric field gradients and quadrupole couplings", "method": {"name": "r²SCAN+rVV10", "program": "dft", "known_error": "In our tests on 74 crystals, none a known magnet or with a U, 83 quadrupole couplings lay typically 10% from the measured ones, but small ones can be far off, and in four salts with nearly degenerate d orbitals Fe's Mössbauer splittings were mostly 1.6 to 3 times too large."}, "notes": ["The gradients are for atoms at rest. Vzz is the tensor's principal value of largest size. A coupling is the size of eQVzz/h, for the isotope's tabulated quadrupole moment Q (Stone, IAEA, INDC(NDS)-0833, 2021). A site's number counts its element's sites in the structure's order.", "The gradients are those of the magnetic state, whose order, uneven filling of the orbitals or slight distortion can give a site a gradient or an asymmetry that the structure's symmetry forbids. Where it makes a site's atoms differ, the largest is given. An NQR line leaves out the hyperfine field of that order, which would split it.", "Our tests had no ²H, and no ¹⁴N in a molecule. Where water or a CH₃, NH₃ or NH₄ group turns, a measured coupling is an average, and can be far smaller.", "The remaining notes are on the crystal's structure and ground state.", "Without a U, the gap in r²SCAN+rVV10 of a compound with moments on an open d shell can be several times too narrow.", "r²SCAN+rVV10 can choose the wrong magnetic order, or give one to a crystal that really has none."], "caution": "Some of these results are doubtful; see the notes after them.", "structure": {"cell": {"a": 8.012, "b": 9.541, "c": 11.623, "alpha": 104.52, "beta": 98.14, "gamma": 112.2}, "sites": [["Sr", "1a", 0, 0, 0], ["Fe", "2i", 0.464, 0.771, 0.2284], ["C", "2i", 0.1145, 0.4184, 0.8061], ["C", "2i", 0.1994, 0.3191, 0.7668], ["C", "2i", 0.2242, 0.5765, 0.8792], ["C", "2i", 0.2668, 0.9913, 0.2718], ["C", "2i", 0.2781, 0.0188, 0.5389], ["C", "2i", 0.3012, 0.4324, 0.1012], ["C", "2i", 0.2961, 0.6308, 0.5469], ["C", "2i", 0.3053, 0.6243, 0.4273], ["C", "2i", 0.4215, 0.1241, 0.3788], ["C", "2i", 0.4186, 0.6339, 0.9081], ["C", "2i", 0.4237, 0.1382, 0.5008], ["C", "2i", 0.4322, 0.7585, 0.6445], ["C", "2i", 0.4587, 0.1931, 0.0183], ["C", "2i", 0.4936, 0.5271, 0.8666], ["O", "2i", 0.079, 0.2524, 0.4004], ["O", "2i", 0.1362, 0.8558, 0.8403], ["O", "2i", 0.1343, 0.017, 0.2296], ["O", "2i", 0.1437, 0.9038, 0.4608], ["O", "2i", 0.1848, 0.2964, 0.0363], ["O", "2i", 0.2618, 0.5507, 0.1439], ["O", "2i", 0.2843, 0.8633, 0.2269], ["O", "2i", 0.3073, 0.0467, 0.6558], ["O", "2i", 0.3722, 0.1017, 0.0697], ["O", "2i", 0.4534, 0.1481, 0.9038], ["N", "2i", 0.3844, 0.373, 0.7983], ["N", "2i", 0.441, 0.7392, 0.405], ["H", "2i", 0.036, 0.6305, 0.2166], ["H", "2i", 0.0019, 0.2002, 0.4491], ["H", "2i", 0.0736, 0.8115, 0.752], ["H", "2i", 0.1117, 0.1708, 0.3537], ["H", "2i", 0.1184, 0.1939, 0.712], ["H", "2i", 0.1611, 0.6557, 0.9126], ["H", "2i", 0.1837, 0.5353, 0.5616], ["H", "2i", 0.2024, 0.526, 0.3483], ["H", "2i", 0.2565, 0.9414, 0.8484], ["H", "2i", 0.4291, 0.7695, 0.7389]], "relaxed_in": "r²SCAN+rVV10", "starting_structure": "a measured one from the Crystallography Open Database"}, "values": {"sites": {"Sr": {"Vzz_1e21_V_per_m2": -3.58, "asymmetry": 0.86, "isotope": "87Sr", "quadrupole_coupling_size_MHz": 26.4, "highest_NQR_line_MHz": 4.12}, "Fe": {"Vzz_1e21_V_per_m2": -2.29, "asymmetry": 0.77}, "C1": {"Vzz_1e21_V_per_m2": 3.7, "asymmetry": 0.16}, "C2": {"Vzz_1e21_V_per_m2": 3.53, "asymmetry": 0.88}, "C3": {"Vzz_1e21_V_per_m2": 4.19, "asymmetry": 0.27}, "C4": {"Vzz_1e21_V_per_m2": 3.64, "asymmetry": 0.37}, "C5": {"Vzz_1e21_V_per_m2": 3.43, "asymmetry": 0.45}, "C6": {"Vzz_1e21_V_per_m2": 3.46, "asymmetry": 0.41}, "C7": {"Vzz_1e21_V_per_m2": 3.45, "asymmetry": 0.07}, "C8": {"Vzz_1e21_V_per_m2": 3.22, "asymmetry": 0.85}, "C9": {"Vzz_1e21_V_per_m2": 2.83, "asymmetry": 0.24}, "C10": {"Vzz_1e21_V_per_m2": 2.68, "asymmetry": 0.25}, "C11": {"Vzz_1e21_V_per_m2": 1.99, "asymmetry": 0.95}, "C12": {"Vzz_1e21_V_per_m2": 3.97, "asymmetry": 0.23}, "C13": {"Vzz_1e21_V_per_m2": 3.63, "asymmetry": 0.48}, "C14": {"Vzz_1e21_V_per_m2": 1.97, "asymmetry": 0.9}, "O1": {"Vzz_1e21_V_per_m2": -13.1, "asymmetry": 0.88, "isotope": "17O", "quadrupole_coupling_size_MHz": 8.1, "highest_NQR_line_MHz": 2.18}, "O2": {"Vzz_1e21_V_per_m2": -13.4, "asymmetry": 0.81, "isotope": "17O", "quadrupole_coupling_size_MHz": 8.29, "highest_NQR_line_MHz": 2.26}, "O3": {"Vzz_1e21_V_per_m2": -12.5, "asymmetry": 0.43, "isotope": "17O", "quadrupole_coupling_size_MHz": 7.76, "highest_NQR_line_MHz": 2.25}, "O4": {"Vzz_1e21_V_per_m2": -13.4, "asymmetry": 0.21, "isotope": "17O", "quadrupole_coupling_size_MHz": 8.28, "highest_NQR_line_MHz": 2.46}, "O5": {"Vzz_1e21_V_per_m2": -14.5, "asymmetry": 0.26, "isotope": "17O", "quadrupole_coupling_size_MHz": 8.95, "highest_NQR_line_MHz": 2.65}, "O6": {"Vzz_1e21_V_per_m2": 10.3, "asymmetry": 0.92, "isotope": "17O", "quadrupole_coupling_size_MHz": 6.38, "highest_NQR_line_MHz": 1.71}, "O7": {"Vzz_1e21_V_per_m2": 11.2, "asymmetry": 0.92, "isotope": "17O", "quadrupole_coupling_size_MHz": 6.92, "highest_NQR_line_MHz": 1.85}, "O8": {"Vzz_1e21_V_per_m2": 10.3, "asymmetry": 0.82, "isotope": "17O", "quadrupole_coupling_size_MHz": 6.36, "highest_NQR_line_MHz": 1.73}, "O9": {"Vzz_1e21_V_per_m2": -13.9, "asymmetry": 0.25, "isotope": "17O", "quadrupole_coupling_size_MHz": 8.58, "highest_NQR_line_MHz": 2.54}, "O10": {"Vzz_1e21_V_per_m2": 11.0, "asymmetry": 0.79, "isotope": "17O", "quadrupole_coupling_size_MHz": 6.8, "highest_NQR_line_MHz": 1.86}, "N1": {"Vzz_1e21_V_per_m2": -6.56, "asymmetry": 0.16, "Vzz_axis": "at 58° to its shortest bond (to C)", "isotope": "14N", "quadrupole_coupling_size_MHz": 3.24, "highest_NQR_line_MHz": 2.56}, "N2": {"Vzz_1e21_V_per_m2": -6.62, "asymmetry": 0.16, "Vzz_axis": "at 58° to its shortest bond (to C)", "isotope": "14N", "quadrupole_coupling_size_MHz": 3.27, "highest_NQR_line_MHz": 2.58}, "H1": {"Vzz_1e21_V_per_m2": 2.88, "asymmetry": 0.03, "isotope": "2H", "quadrupole_coupling_size_MHz": 0.199, "highest_NQR_line_MHz": 0.151}, "H2": {"Vzz_1e21_V_per_m2": 3.56, "asymmetry": 0.12, "isotope": "2H", "quadrupole_coupling_size_MHz": 0.246, "highest_NQR_line_MHz": 0.192}, "H3": {"Vzz_1e21_V_per_m2": 3.44, "asymmetry": 0.11, "isotope": "2H", "quadrupole_coupling_size_MHz": 0.237, "highest_NQR_line_MHz": 0.185}, "H4": {"Vzz_1e21_V_per_m2": 3.69, "asymmetry": 0.1, "isotope": "2H", "quadrupole_coupling_size_MHz": 0.255, "highest_NQR_line_MHz": 0.197}, "H5": {"Vzz_1e21_V_per_m2": 2.76, "asymmetry": 0.07, "isotope": "2H", "quadrupole_coupling_size_MHz": 0.191, "highest_NQR_line_MHz": 0.146}, "H6": {"Vzz_1e21_V_per_m2": 2.73, "asymmetry": 0.07, "isotope": "2H", "quadrupole_coupling_size_MHz": 0.189, "highest_NQR_line_MHz": 0.144}, "H7": {"Vzz_1e21_V_per_m2": 2.88, "asymmetry": 0.05, "isotope": "2H", "quadrupole_coupling_size_MHz": 0.199, "highest_NQR_line_MHz": 0.152}, "H8": {"Vzz_1e21_V_per_m2": 2.8, "asymmetry": 0.06, "isotope": "2H", "quadrupole_coupling_size_MHz": 0.193, "highest_NQR_line_MHz": 0.148}, "H9": {"Vzz_1e21_V_per_m2": 3.79, "asymmetry": 0.11, "isotope": "2H", "quadrupole_coupling_size_MHz": 0.262, "highest_NQR_line_MHz": 0.204}, "H10": {"Vzz_1e21_V_per_m2": 2.8, "asymmetry": 0.04, "isotope": "2H", "quadrupole_coupling_size_MHz": 0.194, "highest_NQR_line_MHz": 0.147}}}, "ground_state": {"method": "r²SCAN+rVV10", "program": "dft", "energy_above_hull_meV_per_atom": 186, "magnetic_order": "antiferromagnetic"}, "notes_on_the_results": {"notes": ["Where the asymmetry is near 1, Vzz's sign and axis say little."]}, "run_times": {"this_property": ["r²SCAN+rVV10 single point with electric field gradients, 2 runs (75 atoms, 60 k-points, spin-polarised): 4.3 to 12 min each on 16 vCPUs (AMD EPYC).", "r²SCAN+rVV10 single point with electric field gradients (75 atoms, 60 k-points, spin-polarised): 3.2 min on 32 vCPUs (AMD EPYC).", "r²SCAN+rVV10 single point (75 atoms, 60 k-points, spin-polarised): 14 min on 16 vCPUs (AMD EPYC).", "Together these used 9.8 vCPU-hours."]}}